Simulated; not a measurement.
{"formula": "AgCrSnS4", "space_group": "Imma", "property": "surface energy and band edges", "of": {"face": "(1 1 0)", "terminations": ["S, with CrSnS2 at 0.19 Å beneath it as cut", "Ag, with S at 1.13 Å beneath it as cut"]}, "method": {"name": "r²SCAN on a slab", "program": "dft"}, "notes": ["The cut breaks 3.6 Ag–S (2.46 to 2.52 Å), 3.6 Cr–S (2.44 Å) and 3.6 Sn–S (2.58 Å) bonds per nm², for the two new faces together.", "The slab's two sides differ, so its energy and stress are their means, and any pair of numbers is in the order of the terminations.", "The slab is bare and stoichiometric. A learned potential (PET-OMat) chose its cut.", "The values leave out spin–orbit coupling.", "The remaining notes are on the crystal's structure and ground state.", "r²SCAN can choose the wrong magnetic order, or give one to a crystal that really has none."], "caution": "Some of these results are doubtful; see the notes after them.", "structure": {"cell": {"a": 7.307, "b": 7.547, "c": 10.439}, "sites": [["Ag", "4e", 0, 0.25, 0.6419], ["Cr", "4c", 0.25, 0.25, 0.25], ["Sn", "4a", 0, 0, 0], ["S", "8h", 0, 0.0354, 0.2434], ["S", "8i", 0.2403, 0.25, 0.0166]], "relaxed_in": "r²SCAN", "starting_structure": "a calculated one from the Materials Project", "slab": {"atoms": 84, "thickness_A": 15.7, "surface_cell": {"a": 10.44, "b": 10.5, "gamma": 90.0}}}, "values": {"mean_surface_energy_J_per_m2": null, "ionisation_energy_eV": null, "electron_affinity_eV": null}, "ground_state": {"method": "r²SCAN", "program": "dft", "energy_above_hull_meV_per_atom": 0, "magnetic_order": "antiferromagnetic"}, "notes_on_the_results": {"notes": ["Those differ slightly, which adds to the error of any difference between the runs, and can by itself fail a check.", "As cut, the slab has an electric field inside, from a polar cut or from charge that passes between its sides, and it wasn't relaxed. Another termination of this face needn't have one. Such a field tilts a slab's levels, and makes its energy depend on its thickness. So its figures are unreliable, and none is given as a value.", "The remaining notes are on the crystal's structure and ground state.", "Without a U, the gap in r²SCAN of a compound with moments on an open d shell can be several times too narrow."], "on_the_method": {"known_error": "None applies, since it gives no value."}}, "run_times": {"this_property": ["The learned potential PET-OMat, first guess at the structure, which DFT may not use (28 atoms): 9 s on 4 vCPUs (Intel Xeon).", "The learned potential PET-OMat, screening and relaxations of candidate slabs, 4 runs: from 56 s (at most 96 atoms, 1 face) to 8.9 min (at most 197 atoms, 5 faces) on 16 vCPUs, summing to 14 min.", "r²SCAN single point, 29 runs (spin-polarised): from 18 s (28 atoms, 63 k-points) to 16 min (112 atoms, 32 k-points, cell with vacuum) on 16 vCPUs, summing to 1.8 h.", "r²SCAN single point (28 atoms, 9 k-points, spin-polarised, cell with vacuum): 88 s on 4 vCPUs (Intel Xeon).", "r²SCAN relaxation in a fixed cell, 13 runs (spin-polarised, cell with vacuum): from 58 s (28 atoms, 12 k-points, 5 steps) to 12 min (56 atoms, 9 k-points, 14 steps) on 16 vCPUs, summing to 53 min.", "HSE06 single point with band energies (28 atoms, 18 k-points, bands at 1 k-point, spin-polarised): 58 s on 32 vCPUs (Intel Xeon).", "PBEsol+U single point (28 atoms, 4 k-points, spin-polarised): 14 s on 4 vCPUs (AMD EPYC).", "HSE06 single point (28 atoms, 18 k-points, spin-polarised): 3.2 min on 32 vCPUs (AMD EPYC).", "r²SCAN single point with band energies (28 atoms, 18 k-points, bands at 1 k-point, spin-polarised): 38 s on 4 vCPUs (Intel Xeon).", "r²SCAN single point with band energies, 3 runs (spin-polarised): from 21 s (28 atoms, 32 k-points, bands at 1 k-point) to 8.3 min (84 atoms, 9 k-points, bands at 14 k-points, cell with vacuum) on 16 vCPUs (Intel Xeon), summing to 13 min.", "HSE06 single point, 5 runs (spin-polarised, cell with vacuum): from 3.9 min (28 atoms, 9 k-points) to 37 min (56 atoms, 6 k-points) on 16 vCPUs (Intel Xeon), summing to 99 min.", "Together these used 78 vCPU-hours.", "These runs were for 6 cuts of its faces together."]}}